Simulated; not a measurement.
{"formula": "Mo3Si", "space_group": "Pm-3n", "property": "the elastic constants, and the bulk, shear and Young's moduli", "method": {"name": "small strains, starting from the crystal as relaxed in RPBE", "program": "our DFT code", "run_in": "RPBE", "as_run": ["Our DFT code strained the relaxed crystal, in RPBE."], "in_general": "The cell is strained slightly along each independent direction, its atoms are relaxed, and the elastic constants are read from the stresses, in the ground state's own method and magnetic order. The moduli are Hill's means for a dense polycrystal at 0 K. They say how a perfect crystal gives at first, and nothing of when it yields or breaks. Our DFT code, VASP or ABINIT gives the forces and stresses, and our own scripts fit the constants to them. Outside our DFT code they also relax the atoms, and they correct VASP's stress for its cutoff."}, "notes": ["Our DFT code strained the relaxed crystal, in RPBE."], "structure": {"cell": {"a": 4.928}, "sites": [["Mo", "6c", 0.25, 0, 0.5], ["Si", "2a", 0, 0, 0]], "relaxed_in": "RPBE", "starting_structure": "a measured one from the Crystallography Open Database"}, "values": {"bulk_modulus_in_GPa": 240, "shear_modulus_in_GPa": 126, "Young's_modulus_in_GPa": 321}, "notes_on_the_results": {"notes": ["Elastic constants in GPa (atoms relaxed under strains of about 2%): C₁₁ = 450, C₁₂ = 135, C₄₄ = 108.", "A polycrystal, by Hill's mean: bulk modulus 240 GPa, shear modulus 126 GPa, Young's modulus 321 GPa, Poisson's ratio 0.28."]}, "run_times": {"this_calculation": ["Our DFT code, RPBE relaxation in a fixed cell for the elastic constants, 2 runs (8 atoms, 14×14×14 k-mesh, 4 steps): 24 to 64 s each on 16 vCPUs."]}}